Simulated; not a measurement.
{"formula": "MgZrZn10", "space_group": "Pmmm", "property": "plasma frequency and Fermi velocity", "method": {"name": "r²SCAN", "program": "The DFT code and BoltzTraP2 26.3.1", "known_error": "In our tests on 28 metals, its plasma frequencies missed the measured ones by 13% in the median and were mostly too high, most of all in the magnets Fe and FeSn, at 1.7 and 2.6 times the measured."}, "notes": ["BoltzTraP2 interpolated the bands from 476 irreducible k-points. The sums over the Fermi surface are at 300 K, without spin–orbit coupling. The plasma frequency is Drude's, unscreened. All electrons are taken to have one mean free path λ, which isn't calculated. Correlations that make electrons heavier are left out."], "structure": {"cell": {"a": 4.148, "b": 5.075, "c": 8.892}, "sites": [["Mg", "1a", 0, 0, 0], ["Zr", "1g", 0, 0.5, 0.5], ["Zn", "1d", 0.5, 0, 0.5], ["Zn", "1f", 0.5, 0.5, 0], ["Zn", "2q", 0, 0, 0.3281], ["Zn", "2r", 0, 0.5, 0.1623], ["Zn", "4v", 0.5, 0.2585, 0.2607]], "relaxed_in": "r²SCAN", "starting_structure": "a calculated one from the Alexandria database"}, "values": {"plasma_frequency_eV": 4.24, "rms_fermi_velocity_1e5_m_per_s": 6.62, "resistivity_times_mean_free_path_1e-16_ohm_m2": 20.0, "lowest_plasma_frequency_eV": 3.3, "highest_plasma_frequency_eV": 4.73, "resistivity_times_mean_free_path_along_best_axis_1e-16_ohm_m2": 17.6, "resistivity_times_mean_free_path_along_worst_axis_1e-16_ohm_m2": 27.1}, "ground_state": {"method": "r²SCAN", "program": "dft", "energy_above_hull_meV_per_atom": 55, "magnetic_order": "none"}, "notes_on_the_results": {"notes": ["The plasma frequency is 4.73 eV along a, 4.54 along c and 3.30 along b, with a root mean square of 4.24. On their own k-mesh, these sums have 0.25 states per eV and atom at the Fermi level.", "The resistivity times λ is 17.6 × 10⁻¹⁶ Ω m² along c, 17.7 along a and 27.1 along b, with a harmonic mean of 20.0."]}, "run_times": {"this_property": ["r²SCAN single point with band energies, 5 runs (12 atoms, 252 k-points): from 11 s (bands at 80 k-points) to 18 s (bands at 320 k-points) on 16 vCPUs (AMD EPYC), summing to 73 s.", "BoltzTraP2, band interpolation and Boltzmann transport, 3 runs (12 atoms, 7 bands): from 8 s (80 irreducible k-points) to 9 s (196 irreducible k-points) on 4 vCPUs (AMD EPYC), summing to 25 s.", "Together these used 21 vCPU-minutes."]}}